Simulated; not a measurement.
{"formula": "SnTeS4", "space_group": "P2/m", "property": "electric field gradients and quadrupole couplings", "method": {"name": "r²SCAN+rVV10", "program": "dft", "known_error": "In our tests on 74 crystals, 83 quadrupole couplings of various elements lay typically 10% from the measured ones, and within 25% four times in five, though small ones can be far off."}, "notes": ["The gradients are for atoms at rest. Vzz is the tensor's principal value of largest size. A coupling is the size of eQVzz/h, for the isotope's tabulated quadrupole moment Q (Stone, IAEA, INDC(NDS)-0833, 2021). A site's number counts its element's sites in the structure's order.", "Spin–orbit coupling is left out, which can move the gradients at and beside Sn and Te. In our tests it moved some heavy elements' by next to nothing, and Bi's in Bi₂Se₃ by over half.", "The remaining notes are on the crystal's structure and ground state.", "Without spin–orbit coupling, a narrow gap in r²SCAN+rVV10 of a compound of Sb, Te, Hg or Tl can be too wide as well as too narrow."], "caution": "Some of these results are doubtful; see the notes after them.", "structure": {"cell": {"a": 6.479, "b": 3.724, "c": 5.955, "beta": 89.96}, "sites": [["Sn", "1a", 0, 0, 0], ["Te", "1e", 0.5, 0.5, 0], ["S", "2m", 0.3214, 0, 0.2562], ["S", "2n", 0.1561, 0.5, 0.7513]], "relaxed_in": "r²SCAN+rVV10", "starting_structure": "a calculated one from the Open Quantum Materials Database"}, "values": {"sites": {"Sn": {"Vzz_1e21_V_per_m2": 1.22, "asymmetry": 0.39}, "Te": {"Vzz_1e21_V_per_m2": 2.04, "asymmetry": 0.95}, "S1": {"Vzz_1e21_V_per_m2": -2.95, "asymmetry": 0.91, "Vzz_axis": "at 30° to its shortest bond (to Sn)", "isotope": "33S", "quadrupole_coupling_size_MHz": 4.95, "highest_NQR_line_MHz": 2.79}, "S2": {"Vzz_1e21_V_per_m2": -4.94, "asymmetry": 0.06, "Vzz_axis": "at 49° to its shortest bond (to Sn)", "isotope": "33S", "quadrupole_coupling_size_MHz": 8.3, "highest_NQR_line_MHz": 4.15}}}, "ground_state": {"method": "r²SCAN+rVV10", "program": "dft", "energy_above_hull_meV_per_atom": 57, "magnetic_order": "none"}, "notes_on_the_results": {"notes": ["By Löwdin's projections, S1's p orbital along the axis of Vzz holds 1.57 electrons, and the two across it 1.47 each on average; S2's p orbital along the axis of Vzz holds 1.61 electrons, and the two across it 1.46 each on average. These counts move charge from anions to cations, so they compare only between sites with like neighbours, and to about 0.03 electron. In our tests an imbalance of under 0.2 electron followed the gradient poorly.", "Where the asymmetry is near 1, Vzz's sign and axis say little.", "The remaining notes are on the crystal's structure and ground state.", "The crystal's relaxation moved far from the starting structure."]}, "run_times": {"this_property": ["r²SCAN+rVV10 single point with electric field gradients (6 atoms, 280 k-points): 12 s on 4 vCPUs (AMD EPYC).", "r²SCAN+rVV10 single point (6 atoms, 280 k-points): 15 s on 4 vCPUs (AMD EPYC).", "Together these used 1.8 vCPU-minutes."]}}